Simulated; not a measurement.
{"formula": "RbNaCeF6", "space_group": "P-31c", "property": "relaxed structure and formation energy", "method": {"name": "r²SCAN", "program": "dft", "known_error": "On oxides and halides in our tests, it missed measured formation enthalpies by 0.07 eV per atom and volumes by 1% on average. Its competing phases and elements may have used any of our builds. Put on one zero, their energies agreed within 0.13 meV per atom in nine of ten, but about one magnetic run in fifty ended in another state."}, "notes": ["A learned potential took the relaxation's first steps, and DFT finished it. No distortion of lower symmetry was looked for, except any that an order of spins or orbitals brings, so the crystal may be unstable against one.", "The hull is built from a list of measured and predicted phases of these elements, in the same method. Most of those were relaxed by a learned potential and then loosely by DFT, which in a few left the potential's cell as it was.", "The formation energy is relative to bcc Rb, bcc Na, fcc Ce and F₂ molecules.", "Our list of phases has no other structure of this formula, so none was compared.", "The gap of a halide in r²SCAN is typically 25 to 35% too narrow, by our tests."], "values": {"formation_energy_eV_per_atom": -3.553, "energy_above_hull_meV_per_atom": 65, "cohesive_energy_eV_per_atom": 4.78, "band_gap_eV": 3.55, "gap_is_direct": true, "least_direct_gap_eV": 3.55, "density_g_per_cm3": 3.29, "volume_Å3_per_atom": 20.33, "magnetic_order": "none", "dimensions_of_bonding": 3, "is_polar": false, "nearest_neighbours_Å": {"Ce–F": 2.17, "Na–F": 2.3, "Rb–F": 2.84}, "neighbours": {"Rb": "6 F at 2.84 Å [RbF₆ octahedron, angles 87 to 93°]", "Na": "6 F at 2.30 Å [NaF₆ octahedron, angles 75 to 97°]", "Ce": "6 F at 2.17 Å [CeF₆ octahedron, angles 80 to 94°]", "F": "1 Ce at 2.17 Å, 1 Na at 2.30 Å and 1 Rb at 2.84 Å"}, "shortest_distances_of_other_pairs_Å": {"Na–Ce": 3.49}, "lowest_mixture_of_other_formulas": [{"formula": "Na2CeF6", "space_group": "P321", "share_of_atoms": 0.5, "formation_energy_eV_per_atom": -3.597, "structure_is_from": "the Materials Project"}, {"formula": "Rb2CeF6", "space_group": "C2/c", "share_of_atoms": 0.5, "formation_energy_eV_per_atom": -3.639, "structure_is_by_analogy": true}], "energy_above_that_mixture_meV_per_atom": 65}, "structure": {"cell": {"a": 6.037, "c": 11.594}, "sites": [["Rb", "2b", 0, 0, 0], ["Na", "2c", "1/3", "2/3", 0.25], ["Ce", "2d", "2/3", "1/3", 0.25], ["F", "12i", 0.0169, 0.3807, 0.6493]], "relaxed_in": "r²SCAN", "before_relaxation": {"source": "a calculated one from the Alexandria database", "space_group": "P-31c", "cell": {"a": 6.159, "c": 11.375}, "sites": [["Rb", "2b", 0, 0, 0], ["Na", "2c", "1/3", "2/3", 0.25], ["Ce", "2d", "2/3", "1/3", 0.25], ["F", "12i", 0.0218, 0.384, 0.6474]]}}, "notes_on_the_results": {"notes": ["Through its 6 F, Na shares edges with 3 Ce. Through its 6 F, Ce shares edges with 3 Na. That count leaves out Rb.", "No moments survive from a start with parallel spins.", "The band gap is direct, at a point near k = (0.34, 0.32, 0.11). The conduction bands are as low at Γ, to within 0.01 eV. Here k is in the reciprocal axes of the conventional cell."]}, "run_times": {"relaxation_and_ground_state": ["The learned potential PET-MAD, first guess at the structure, which DFT may not use (18 atoms): 15 s on 4 vCPUs (AMD EPYC).", "r²SCAN single point, 2 runs (18 atoms): 24 s (32 k-points, spin-polarised) and 38 s (144 k-points) on 4 vCPUs (Intel Xeon).", "r²SCAN relaxation (18 atoms, 32 k-points, 6 steps): 32 s on 4 vCPUs (Intel Xeon).", "r²SCAN single point with band energies (18 atoms, 32 k-points, bands at 39 k-points): 9 s on 16 vCPUs (Intel Xeon).", "r²SCAN single point with band energies, 2 runs (18 atoms, 32 k-points): 19 s (bands at 16 k-points) and 26 s (bands at 24 k-points) on 4 vCPUs (Intel Xeon).", "Together these used 13 vCPU-minutes."]}}